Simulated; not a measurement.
{"series": "Knocking atoms off bare monoclinic ZrO₂(-111), then modified (O replaced by 2 Cl: 4 in the cell, or 3.0 per nm²), along the normal", "what_changes": "the kicked atoms", "about": "These values are gathered from the members' own records, and the series may have further members that aren't given here. A pair of members is compared in the methods that have both. The methods disagree on it if two put it in opposite orders, each by more than any stated margin, and it's otherwise too close to tell if one is within that margin. Signs are counted likewise. A percentage is null where the mean size is within the margin. Agreement between methods doesn't show that they're right.", "quantities": [{"quantity": "the least kick that takes it off, in eV", "methods_and_checks": ["Molecular dynamics in r²SCAN in VASP, on few k-points, with each threshold found to within 3%. Where surfaces are compared, each has one site, chosen for its few bonds to the host, and beside a foreign atom if any is. It needn't be the easiest site. A group's atoms all get the same velocity, and the threshold for a recoil of just one of them could be quite different. A sample was searched again in other functionals. Three thresholds in r²SCAN were checked against electron-beam damage. A threshold's largest part is the energy to free an atom, which was checked by 24 elements' cohesive energies, without zero-point or spin–orbit terms. In r²SCAN those are a mean of 0.36 eV (6%) off, and the differences between elements 0.51 eV (25%), of which 94% have the right sign. The three thresholds meet the marks that were set beforehand, and those differences miss theirs, of 20%. Neither check has a surface of this sort, so it's unchecked."], "members": [{"member": "Zr from atom 98, with 6 bonds to Cl and O", "note": "ZrCl₂O leaves. It probably has to squeeze past another atom. Its own record lists doubts.", "r²SCAN": 20.2}, {"member": "ZrCl from atom 98, with 6 bonds to Cl, O and Zr", "note": "ZrClO₂ leaves. It probably has to squeeze past another atom.", "r²SCAN": 21.3}]}, {"quantity": "the frozen removal energy, in eV", "methods_and_checks": ["In VASP, on few k-points. The energy to take the kicked atoms far away with every atom frozen, theirs and the slab's, as single points on the r²SCAN structure. The slab and the free atoms are each neutral, and each the lowest that a few starting spins led to. The other methods start from r²SCAN's electronic states, and only rVV10 has long-range dispersion. Nothing relaxes, so it's more than a desorption energy. It can't be measured."], "members": [{"member": "Zr from atom 98, with 6 bonds to Cl and O", "note": "Its own record lists doubts.", "r²SCAN": 22.32, "r²SCAN+rVV10": 22.66, "PBEsol": 22.67, "RPBE": 20.45, "HSE06": 22.88}, {"member": "ZrCl from atom 98, with 6 bonds to Cl, O and Zr", "r²SCAN": 18.77, "r²SCAN+rVV10": 19.27, "PBEsol": 19.08, "RPBE": 16.66, "HSE06": 18.86}], "agreement": {"margin": 0.1, "all methods": {"on_each_member's_sign": {"agree": 2, "disagree": 0}, "on_each_pair's_order": {"agree": 1, "disagree": 0}}, "r²SCAN+rVV10 against r²SCAN": {"on_each_member's_sign": {"agree": 2, "disagree": 0}, "on_each_pair's_order": {"agree": 1, "disagree": 0}, "mean_difference": 0.42, "mean_absolute_difference_as_percent_of_the_mean_size": 2.0, "mean_absolute_difference_in_changes_between_members_as_percent_of_their_mean_size": 4.5}, "PBEsol against r²SCAN": {"on_each_member's_sign": {"agree": 2, "disagree": 0}, "on_each_pair's_order": {"agree": 1, "disagree": 0}, "mean_difference": 0.33, "mean_absolute_difference_as_percent_of_the_mean_size": 1.6, "mean_absolute_difference_in_changes_between_members_as_percent_of_their_mean_size": 1.1}, "RPBE against r²SCAN": {"on_each_member's_sign": {"agree": 2, "disagree": 0}, "on_each_pair's_order": {"agree": 1, "disagree": 0}, "mean_difference": -1.99, "mean_absolute_difference_as_percent_of_the_mean_size": 9.7, "mean_absolute_difference_in_changes_between_members_as_percent_of_their_mean_size": 6.8}, "HSE06 against r²SCAN": {"on_each_member's_sign": {"agree": 2, "disagree": 0}, "on_each_pair's_order": {"agree": 1, "disagree": 0}, "mean_difference": 0.325, "mean_absolute_difference_as_percent_of_the_mean_size": 1.6, "mean_absolute_difference_in_changes_between_members_as_percent_of_their_mean_size": 13.2}}}]}